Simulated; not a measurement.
{"formula": "Ba2Pd", "space_group": "I4_1/amd", "property": "orbital make-up of the electronic states", "method": {"name": "r²SCAN, with Löwdin's projections of the states", "program": "our DFT code", "known_error": "In our tests on 61 crystals, our DFT code and VASP agreed within 0.05 eV on a centre and 1 point on a share nine times in ten, but another choice of orbitals often changes a share by 10 to 60% of itself, and typically moves a centre by 0.1 eV, or by 0.3 for an early metal's d and 0.7 for a metal's p."}, "notes": ["Our DFT code projects the states on free atoms' orbitals, made orthogonal by Löwdin's method, and our own script averages over energy, so counts and shares are approximate.", "A shell's centre is the mean energy of the middle 80% of its filled states, over all its element's atoms, and its marks are the means around their 10% and 90% points. Its count includes its share of the bonds, so a formally empty shell has one too.", "Energies are from the Fermi level, and states are counted down to −12 eV, or −17 for Ba 5p. A shell may have gaps between its marks, so its centre is a mean and needn't be a level. Weight in a distant band can pull a mark far out, and the centre too.", "Densities of states are of both spins, and are converged to about 5%, except beside narrow peaks and in dips. Those at the Fermi level are averaged over about 0.1 eV, so beside a steep edge they take in its tail.", "The rest of the states lies in shells that aren't named, such as most elements' outer s, or in no orbital, as between the atoms. Most metals' empty p shells aren't projected on, so their neighbours' counts and shares take in part of that weight.", "The empty d shell of Ba is projected on for the shares, and not for the counts.", "The d shell of Ba is wide enough to take in part of the neighbours' states, so its weight at the Fermi level can be too high.", "These states are calculated without spin–orbit coupling, which would split Ba 5p."], "caution": "The crystal's structure or ground state is in some doubt; see the notes after the results.", "structure": {"origin_choice": 2, "cell": {"a": 6.385, "c": 13.557}, "sites": [["Ba", "8e", 0, 0.25, 0.1086], ["Pd", "4a", 0, 0.75, 0.125]], "relaxed_in": "r²SCAN", "starting_structure": "a calculated one from the Alexandria database"}, "values": {"filled_shells": {"Ba 5p": {"electrons_per_atom": 6.0, "centre_eV": -14.3, "lower_mark_eV": -14.5, "upper_mark_eV": -14.1}, "Pd 4d": {"electrons_per_atom": 9.7, "centre_eV": -2.85, "lower_mark_eV": -3.1, "upper_mark_eV": -2.7}}, "states_at_the_fermi_level_per_eV_per_atom": 0.6, "mean_states_per_eV_per_atom_in_ranges_from_the_fermi_level": {"−1.5 to 0 eV": 0.52, "−0.3 to 0 eV": 0.57, "0 to 0.3 eV": 0.6, "0 to 1.5 eV": 1.27}, "shares_at_the_fermi_level_percent": {"Ba 5d": 68, "Pd 4d": 1, "the rest": 30}, "states_at_the_fermi_level_per_eV_per_atom_of_its_element": {"Ba 5d": 0.61, "Pd 4d": 0.027}}, "ground_state": {"method": "r²SCAN", "program": "our DFT code", "energy_above_hull_meV_per_atom": 20, "magnetic_order": "none"}, "notes_on_the_results": {"notes": ["Within 1.5 eV of the Fermi level the density of states, per eV and atom and averaged over about 0.1 eV, is highest (2.46) at +1.15 eV. Within 1.5 eV of the Fermi level it is lowest (0.11) at −1.05 eV.", "The remaining notes are on the crystal's structure and ground state.", "The crystal lies 20 meV per atom above another structure of this formula, one from OQMD in space group R3m."]}, "run_times": {"this_property": ["Our DFT code, r²SCAN single point with density of states, 2 runs (6 atoms, 6×6×6 k-mesh, 12×12×12 k-mesh for the density of states, spin-polarised): 73 to 95 s each on 16 vCPUs (Intel Xeon).", "Of these, the runs added for the analysis of the shells (methods run: r²SCAN) used 25 vCPU-minutes.", "Of these, the runs added for the analysis of the Fermi level (methods run: r²SCAN) used 19 vCPU-minutes.", "A calculation may also rest on runs that weren't added for it."]}}